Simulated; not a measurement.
{"formula": "C5H8N2O", "space_group": "P-1", "property": "spin–orbit splittings at the band edges", "method": {"name": "r²SCAN with spin–orbit coupling", "program": "dft", "known_error": "In our tests on 11 semiconductors with no atom heavier than tellurium, r²SCAN's split-off energies were typically 5% under the measured ones (in Carrier and Wei, arXiv:cond-mat/0403409), while its gaps are usually too narrow, and its spin splittings have had only one test against measurement (Sakano et al., arXiv:1205.3005)."}, "notes": ["The bands, and so the gap, were made self-consistent with spin–orbit coupling, with no atom moved.", "The crystal has an inversion, which with time reversal keeps every level twofold, so no band's spins are split.", "Coordinates of k are in the reciprocal axes of the conventional cell.", "The remaining notes are on the crystal's structure and ground state.", "In a crystal of molecules, the gap in r²SCAN+rVV10 was typically 35 to 45% narrower than by G₀W₀ in our tests."], "caution": "The crystal's structure or ground state is in some doubt; see the notes after the results.", "structure": {"cell": {"a": 5.517, "b": 6.181, "c": 8.74, "alpha": 97.8, "beta": 97.85, "gamma": 109.17}, "sites": [["C", "2i", 0.0699, 0.0536, 0.3081], ["C", "2i", 0.1255, 0.8327, 0.2432], ["C", "2i", 0.1346, 0.3385, 0.8608], ["C", "2i", 0.2106, 0.7337, 0.3736], ["C", "2i", 0.3403, 0.8954, 0.1456], ["H", "2i", 0.0191, 0.1302, 0.2087], ["H", "2i", 0.0908, 0.9887, 0.6282], ["H", "2i", 0.2444, 0.1808, 0.3864], ["H", "2i", 0.2584, 0.5057, 0.6797], ["H", "2i", 0.2732, 0.9699, 0.0496], ["H", "2i", 0.3809, 0.7419, 0.0978], ["H", "2i", 0.4826, 0.5789, 0.8578], ["H", "2i", 0.5181, 1.025, 0.219], ["O", "2i", 0.1866, 0.3185, 0.9988], ["N", "2i", 0.2796, 0.6578, 0.4778], ["N", "2i", 0.2994, 0.488, 0.7931]], "relaxed_in": "r²SCAN+rVV10", "starting_structure": "a measured one from the Crystallography Open Database"}, "values": {"r²SCAN_gap_without_the_coupling_eV": 5.24, "r²SCAN_gap_with_the_coupling_eV": 5.24, "valence_top_at": "near k = (0.42, −0.21, 0.37)", "conduction_bottom_at": "near k = (0.08, 0.17, −0.17)", "valence_spin_splitting_meV": 0, "valence_spin_splitting_coefficient_α_eV_Å": 0, "conduction_spin_splitting_meV": 0, "conduction_spin_splitting_coefficient_α_eV_Å": 0}, "ground_state": {"method": "r²SCAN+rVV10", "program": "dft", "energy_above_hull_meV_per_atom": 154, "magnetic_order": "none"}, "notes_on_the_results": {"notes": ["Without the coupling, neither edge is a threefold level that lies clear of the other bands, so no split-off energy is given.", "The remaining notes are on the crystal's structure and ground state.", "Its volume ends 12% smaller and its cell's a ends 6% shorter than in the measured structure from which it began. The calculation leaves out thermal and zero-point expansion.", "Learned potentials relaxed some other structures of this formula and put them higher, and DFT didn't calculate them, so one may still be lower."]}, "run_times": {"this_property": ["r²SCAN single point, 2 runs (32 atoms): 5 s (40 k-points) and 10 s (144 k-points) on 16 vCPUs (AMD EPYC).", "r²SCAN single point with band energies, 2 runs (32 atoms, 40 k-points): 5 s (bands at 23 k-points) and 6 s (bands at 156 k-points) on 16 vCPUs (AMD EPYC).", "r²SCAN+SOC single point with band energies (32 atoms, 40 k-points, with a search for the band edges over many further k-points): 10 s on 16 vCPUs (AMD EPYC).", "Together these used 9.6 vCPU-minutes."]}}